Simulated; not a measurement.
{"formula": "MnSbSe4", "space_group": "C2/m", "property": "plasma frequency and Fermi velocity", "method": {"name": "r²SCAN+rVV10", "program": "The DFT code and BoltzTraP2 26.3.1", "known_error": "In our tests on 28 metals, its plasma frequencies missed the measured ones by 13% in the median and were mostly too high, most of all in the magnets Fe and FeSn, at 1.7 and 2.6 times the measured."}, "notes": ["BoltzTraP2 interpolated the bands from 536 irreducible k-points. The sums over the Fermi surface are at 300 K, without spin–orbit coupling. The plasma frequency is Drude's, unscreened. All electrons are taken to have one mean free path λ, which isn't calculated. Correlations that make electrons heavier are left out.", "These are the figures of the magnetic order that is given, and can change much with that order.", "The remaining notes are on the crystal's structure and ground state.", "Without a U, r²SCAN+rVV10 can turn an insulating sulfide or selenide with moments into a metal, as r²SCAN did GaV₄S₈ in our tests, though most such metals had no gap in HSE06 either.", "r²SCAN+rVV10 can give a metal moments that are too large, or that the real one lacks, and can choose the wrong order."], "caution": "The crystal's structure or ground state is in some doubt; see the notes after the results.", "structure": {"cell": {"a": 12.089, "b": 3.7, "c": 6.517, "beta": 99.99}, "sites": [["Mn", "2a", 0, 0, 0], ["Sb", "2d", 0, 0.5, 0.5], ["Se", "4i", 0.129, 0, 0.3413], ["Se", "4i", 0.3804, 0, 0.1043]], "relaxed_in": "r²SCAN+rVV10", "starting_structure": "a calculated one from the Alexandria database"}, "values": {"plasma_frequency_eV": 2.12, "rms_fermi_velocity_1e5_m_per_s": 3.99, "resistivity_times_mean_free_path_1e-16_ohm_m2": 48.5, "lowest_plasma_frequency_eV": 0.78, "highest_plasma_frequency_eV": 2.97, "resistivity_times_mean_free_path_along_best_axis_1e-16_ohm_m2": 28.9, "resistivity_times_mean_free_path_along_worst_axis_1e-16_ohm_m2": 217}, "ground_state": {"method": "r²SCAN+rVV10", "program": "dft", "energy_above_hull_meV_per_atom": 39, "magnetic_order": "antiferromagnetic", "kind_of_order_is_decided_in_this_method": false}, "notes_on_the_results": {"notes": ["The plasma frequency is 2.97 eV along c, 2.01 along b and 0.78 normal to the bc plane, with a root mean square of 2.12. On their own k-mesh, these sums have 0.26 states per eV and atom at the Fermi level.", "The resistivity times λ is 28.9 × 10⁻¹⁶ Ω m² along c, 44.1 along b and 217 normal to the bc plane, with a harmonic mean of 48.5.", "The remaining notes are on the crystal's structure and ground state.", "The magnetic order is undecided, since the lowest states are too close to rank with confidence."]}, "run_times": {"this_property": ["r²SCAN+rVV10 single point with band energies, 5 runs (12 atoms, 320 k-points, spin-polarised): from 29 s (bands at 83 k-points) to 62 s (bands at 320 k-points) on 16 vCPUs (AMD EPYC), summing to 4.0 min.", "BoltzTraP2, band interpolation and Boltzmann transport, 3 runs (12 atoms, 8 bands): from 3 s (83 irreducible k-points) to 4 s (536 irreducible k-points) on 4 vCPUs (Intel Xeon), summing to 10 s.", "Together these used 65 vCPU-minutes."]}}